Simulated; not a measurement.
{"formula": "Zr4C2Te", "space_group": "R-3m", "property": "relaxed structure and formation energy", "method": {"name": "r²SCAN", "program": "dft", "known_error": "On alloys and other crystals with few anions or none in our tests, it missed measured formation enthalpies by 0.05 eV per atom and volumes by 1.5% on average. Its competing phases and elements may have used any of our builds. Put on one zero, their energies agreed within 0.13 meV per atom in nine of ten, but about one magnetic run in fifty ended in another state."}, "notes": ["The values with spin–orbit coupling rest on a further run, with no atom moved and the spins started along c. All the others leave it out.", "The hull is built from a list of measured and predicted phases of these elements, in the same method. Most of those were relaxed by a learned potential and then loosely by DFT, which in a few left the potential's cell as it was.", "In our tests the cohesive energies of 22 transition metals missed by 0.4 eV per atom on average, and a compound carries its elements' errors in proportion.", "The states at the Fermi level are averaged over about 0.1 eV.", "A label such as Zr1 counts that element's sites, in the structure's order.", "The formation energy is relative to ω-Zr (lower in r²SCAN than its usual form), graphite and trigonal Te.", "Our list of phases has no other structure of this formula, so none was compared."], "caution": "Some of these results are doubtful; see the notes after them.", "structure": {"cell": {"a": 3.464, "c": 36.342}, "sites": [["Zr", "6c", 0, 0, 0.1277], ["Zr", "6c", 0, 0, 0.2724], ["C", "6c", 0, 0, 0.4263], ["Te", "3a", 0, 0, 0]], "relaxed_in": "r²SCAN", "before_relaxation": {"source": "a guess, made by putting other elements into a known structure and scaling its cell", "space_group": "R-3m", "cell": {"a": 3.445, "c": 36.695}, "sites": [["Zr", "6c", 0, 0, 0.1241], ["Zr", "6c", 0, 0, 0.28], ["C", "6c", 0, 0, 0.4225], ["Te", "3a", 0, 0, 0]]}}, "values": {"formation_energy_eV_per_atom": -0.836, "energy_above_hull_meV_per_atom": 104, "cohesive_energy_eV_per_atom": 6.59, "band_gap_eV": 0.0, "states_at_fermi_level_per_eV_per_atom": 0.35, "unenhanced_sommerfeld_coefficient_mJ_per_K2_per_mol_of_atoms": 0.82, "density_g_per_cm3": 6.81, "volume_Å3_per_atom": 17.98, "magnetic_order": "ferromagnetic", "kind_of_order_is_decided_in_this_method": false, "net_moment_μB_per_formula_unit": 0.35, "formation_energy_with_spin_orbit_eV_per_atom": -0.835, "band_gap_with_spin_orbit_eV": 0.0, "states_at_fermi_level_with_spin_orbit_per_eV_per_atom": 0.34, "dimensions_of_bonding": 3, "is_polar": false, "nearest_neighbours_Å": {"Zr–C": 2.31, "Zr–Te": 2.98}, "neighbours": {"Zr1": "3 C at 2.36 Å and 12 Zr (3 at 3.14, 6 at 3.46 and 3 at 3.47 Å)", "Zr2": "3 C at 2.31 Å, 3 Te at 2.98 Å and 9 Zr (3 at 3.14 and 6 at 3.46 Å) [ZrC₃Te₃ octahedron, angles 71 to 97°]", "C": "6 Zr (3 at 2.31 and 3 at 2.36 Å)", "Te": "6 Zr at 2.98 Å and 6 Te at 3.46 Å"}, "lowest_mixture_of_other_formulas": [{"formula": "Zr3CTe", "space_group": "Cmcm", "share_of_atoms": 0.571, "formation_energy_eV_per_atom": -0.899, "structure_is_from": "Alexandria"}, {"formula": "Zr6C5", "space_group": "C2/m", "share_of_atoms": 0.314, "formation_energy_eV_per_atom": -0.975, "structure_is_from": "Alexandria"}, {"formula": "Zr2CTe", "space_group": "P6_3/mmc", "share_of_atoms": 0.114, "formation_energy_eV_per_atom": -1.05, "structure_is_by_analogy": true}], "energy_above_that_mixture_meV_per_atom": 104}, "notes_on_the_results": {"notes": ["DFT reaches this structure both by itself and after a learned potential has taken the relaxation's first steps. No distortion of lower symmetry was looked for, except any that an order of spins or orbitals brings, so the crystal may be unstable against one.", "Through its 3 C, Zr1 shares edges with 3 Zr, and corners with 9 Zr (Zr–C–Zr 94 to 178°). Through its 3 C and 3 Te, Zr2 shares edges with 12 Zr, and corners with 6 Zr (Zr–C/Te–Zr 178 to 180°).", "The magnetic order is undecided, since a rougher run with opposed spins, which are slight within the atomic spheres, ended near or below parallel spins and wasn't followed up. DFT often gives a metal weak moments that the real one lacks, so this one's may not be real."]}, "run_times": {"relaxation_and_ground_state": ["The learned potential PET-MAD, first guess at the structure, which DFT may not use (7 atoms): 15 s on 4 vCPUs (AMD EPYC).", "r²SCAN single point, 12 runs: from 6 s (7 atoms, 256 k-points, light settings) to 26 s (7 atoms, 784 k-points, spin-polarised) on 4 vCPUs (AMD EPYC), summing to 2.6 min.", "r²SCAN single point, 2 runs (14 atoms, spin-polarised, light settings): 18 s (150 k-points) and 27 s (196 k-points) on 16 vCPUs (AMD EPYC).", "r²SCAN relaxation (7 atoms, 289 k-points, spin-polarised, 5 steps): 11 s on 16 vCPUs (AMD EPYC).", "r²SCAN relaxation (7 atoms, 128 k-points, 5 steps): 12 s on 4 vCPUs (AMD EPYC).", "r²SCAN single point with band energies (7 atoms, 784 k-points, bands at 208 k-points, spin-polarised): 15 s on 16 vCPUs (AMD EPYC).", "r²SCAN single point with density of states (7 atoms, 169 k-points, 1,352-point k-mesh for the density of states, spin-polarised): 13 s on 16 vCPUs (AMD EPYC).", "r²SCAN+SOC single point with density of states (7 atoms, 169 k-points, 1,352-point k-mesh for the density of states): 20 s on 16 vCPUs (AMD EPYC).", "Together these used 40 vCPU-minutes."]}}